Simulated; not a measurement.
{"formula": "Ba6Pt2Au", "space_group": "P-31m", "property": "Mössbauer parameters", "of": {"nucleus": "197Au"}, "method": {"name": "r²SCAN+rVV10", "program": "dft", "known_error": "Those of linear gold(I) were 11 to 38% too small, and those of square-planar gold(III) up to 1.9 mm/s off, most of all where the measured one is near zero."}, "notes": ["Spin–orbit coupling is left out, which can move the gradients at and beside Pt and Au. In our tests it moved some heavy elements' by next to nothing, and Bi's in Bi₂Se₃ by over half.", "The line was fitted to shifts from −1.47 to +2.45 mm/s, so one outside that range may be further off."], "structure": {"cell": {"a": 7.957, "c": 7.546}, "sites": [["Ba", "6k", 0.3461, 0, 0.2265], ["Pt", "2c", "1/3", "2/3", 0], ["Au", "1a", 0, 0, 0]], "relaxed_in": "r²SCAN+rVV10", "starting_structure": "a calculated one from the Alexandria database"}, "values": {"sites": {"Au": {"isomer_shift_mm_per_s": null, "quadrupole_splitting_mm_per_s": -0.15, "Vzz_1e21_V_per_m2": -1.44, "asymmetry": 0, "Vzz_axis": "along c"}}}, "ground_state": {"method": "r²SCAN+rVV10", "program": "dft", "energy_above_hull_meV_per_atom": 5, "magnetic_order": "none"}, "notes_on_the_results": {"notes": ["The parameters are for atoms at rest. Velocities are for the γ ray of 77.3 keV. The splitting has the sign of eQVzz, for the ground level's tabulated quadrupole moment Q of +547 mb (Stone, IAEA, INDC(NDS)-0833, 2021).", "At Au the isomer shift comes out as +8.94 mm/s.", "By Löwdin's projections in the DFT code, Au's d orbitals hold 9.70 electrons, and dxy + dx²−y² − (dxz + dyz)/2 − dz² is −0.01, with z along the axis of Vzz. These counts move charge from anions to cations, so they compare only between sites with like neighbours, and to about 0.03 electron. A positive imbalance makes Vzz more positive, but uneven p orbitals, which aren't counted, often outweigh it.", "The isomer shift is against a source in Pt, from the density at the nucleus by a straight line that is fitted to the measured shifts of 12 sites. It misses those by nearly a fifth of their range, so the shift isn't given as a value."]}, "run_times": {"this_property": ["r²SCAN+rVV10 single point with electric field gradients (9 atoms, 1,200 k-points): 83 s on 4 vCPUs (Intel Xeon).", "r²SCAN+rVV10 single point with electric field gradients on a coarser k-mesh as a check (9 atoms, 576 k-points): 78 s on 4 vCPUs (Intel Xeon).", "r²SCAN+rVV10 single point (9 atoms, 7×7×7 k-mesh): 20 s on 16 vCPUs (AMD EPYC).", "Together these used 16 vCPU-minutes."]}}